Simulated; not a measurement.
{"series": "AlN with n Zn on cation sites and n Ti on cation sites, in a cell of 48 formula units, as a film at +1% strain", "what_changes": "the number n", "about": "These values are gathered from the members' own records, and the series may have further members that aren't given here. A pair of members is compared in the methods that have both. The methods disagree on it if two put it in opposite orders, each by more than any stated margin, and it's otherwise too close to tell if one is within that margin. Signs are counted likewise. A percentage is null where the mean size is within the margin. Agreement between methods doesn't show that they're right.", "quantities": [{"quantity": "the wurtzite phase's gap, in eV", "methods_and_checks": ["DFT, from structures that the learned potential PET-MAD proposed. Each semilocal functional has its own relaxations, and any other method is a single point on those of r²SCAN+rVV10. A film is a bulk cell, strained from its own composition's stress-free wurtzite phase. The gap counts a defect's level. The nearest checks against measurements follow. The HSE06 gap, against AlScN, AlBN, AlYN and ZnMgO films: 12% off on 13 values (mark 10%); the changes are 39% off; 7 of 8 go the right way. This missed our marks."], "members": [{"member": "n = 0 (Al48N48)", "r²SCAN+rVV10": 4.68, "r²SCAN": 4.69, "PBEsol": 3.91, "LDA": 4.21, "HSE06": 5.41, "G₀W₀@r²SCAN": 6.19}, {"member": "n = 4 (Al40Zn4Ti4N48)", "r²SCAN+rVV10": 1.98, "r²SCAN": 1.99, "PBEsol": 1.72, "LDA": 1.7, "HSE06": 2.94}, {"member": "n = 8 (Al32Zn8Ti8N48)", "r²SCAN+rVV10": 1.62, "r²SCAN": 1.63, "PBEsol": 1.4, "LDA": 1.36, "HSE06": 2.55}], "agreement": {"margin": 0.03, "all methods": {"on_each_member's_sign": {"agree": 3, "disagree": 0}, "on_each_pair's_order": {"agree": 3, "disagree": 0}}, "r²SCAN against r²SCAN+rVV10": {"on_each_member's_sign": {"agree": 3, "disagree": 0}, "on_each_pair's_order": {"agree": 3, "disagree": 0}, "mean_difference": 0.01, "mean_absolute_difference_as_percent_of_the_mean_size": 0.4, "mean_absolute_difference_in_changes_between_members_as_percent_of_their_mean_size": 0.0}, "PBEsol against r²SCAN+rVV10": {"on_each_member's_sign": {"agree": 3, "disagree": 0}, "on_each_pair's_order": {"agree": 3, "disagree": 0}, "mean_difference": -0.417, "mean_absolute_difference_as_percent_of_the_mean_size": 15.1, "mean_absolute_difference_in_changes_between_members_as_percent_of_their_mean_size": 18.0}, "LDA against r²SCAN+rVV10": {"on_each_member's_sign": {"agree": 3, "disagree": 0}, "on_each_pair's_order": {"agree": 3, "disagree": 0}, "mean_difference": -0.337, "mean_absolute_difference_as_percent_of_the_mean_size": 12.2, "mean_absolute_difference_in_changes_between_members_as_percent_of_their_mean_size": 6.9}, "HSE06 against r²SCAN+rVV10": {"on_each_member's_sign": {"agree": 3, "disagree": 0}, "on_each_pair's_order": {"agree": 3, "disagree": 0}, "mean_difference": 0.873, "mean_absolute_difference_as_percent_of_the_mean_size": 31.6, "mean_absolute_difference_in_changes_between_members_as_percent_of_their_mean_size": 7.5}}}, {"quantity": "the barrier to uniform reversal by the layered hexagonal structure, in meV per formula unit", "methods_and_checks": ["DFT, from structures that the learned potential PET-MAD proposed. Each semilocal functional has its own relaxations, and any other method is a single point on those of r²SCAN+rVV10. A film is a bulk cell, strained from its own composition's stress-free wurtzite phase. A barrier is its top over the starting state, so it leaves out the larger climb from any lower structure on the way. Barriers have no measured values. The nearest checks against measurements follow, for r²SCAN+rVV10. The steepest slope of a uniform reversal's energy against its polarisation, in stress-free cells, against alloy films' coercive fields: 4.0 times as large on 9 values (mark 50%). This missed our marks. In clamped AlScN it's 6 times. Films switch by nuclei and moving walls. That slope's relative changes, against those of coercive fields: the changes are 39% off; 12 of 14 go the right way. This met our marks."], "members": [{"member": "n = 0 (Al48N48)", "r²SCAN+rVV10": 356.3, "r²SCAN": 363.1, "PBEsol": 321.0, "LDA": 325.9, "HSE06": 353.6, "RPA@r²SCAN": 359.3}, {"member": "n = 4 (Al40Zn4Ti4N48)", "r²SCAN+rVV10": 286.1, "r²SCAN": 293.4, "PBEsol": 251.4, "LDA": 253.7, "HSE06": 285.7}, {"member": "n = 8 (Al32Zn8Ti8N48)", "r²SCAN+rVV10": 261.0, "r²SCAN": 269.1, "PBEsol": 228.5, "LDA": 228.5, "HSE06": 265.8}], "agreement": {"margin": 2.0, "all methods": {"on_each_member's_sign": {"agree": 3, "disagree": 0}, "on_each_pair's_order": {"agree": 3, "disagree": 0}}, "r²SCAN against r²SCAN+rVV10": {"on_each_member's_sign": {"agree": 3, "disagree": 0}, "on_each_pair's_order": {"agree": 3, "disagree": 0}, "mean_difference": 7.4, "mean_absolute_difference_as_percent_of_the_mean_size": 2.5, "mean_absolute_difference_in_changes_between_members_as_percent_of_their_mean_size": 1.4}, "PBEsol against r²SCAN+rVV10": {"on_each_member's_sign": {"agree": 3, "disagree": 0}, "on_each_pair's_order": {"agree": 3, "disagree": 0}, "mean_difference": -34.2, "mean_absolute_difference_as_percent_of_the_mean_size": 11.3, "mean_absolute_difference_in_changes_between_members_as_percent_of_their_mean_size": 2.9}, "LDA against r²SCAN+rVV10": {"on_each_member's_sign": {"agree": 3, "disagree": 0}, "on_each_pair's_order": {"agree": 3, "disagree": 0}, "mean_difference": -31.8, "mean_absolute_difference_as_percent_of_the_mean_size": 10.5, "mean_absolute_difference_in_changes_between_members_as_percent_of_their_mean_size": 2.2}, "HSE06 against r²SCAN+rVV10": {"on_each_member's_sign": {"agree": 3, "disagree": 0}, "on_each_pair's_order": {"agree": 3, "disagree": 0}, "mean_difference": 0.567, "mean_absolute_difference_as_percent_of_the_mean_size": 0.9, "mean_absolute_difference_in_changes_between_members_as_percent_of_their_mean_size": 7.9}}}, {"quantity": "the barrier on the lowest free path found, in meV per formula unit", "methods_and_checks": ["DFT, from structures that the learned potential PET-MAD proposed. Each semilocal functional has its own relaxations, and any other method is a single point on those of r²SCAN+rVV10. A film is a bulk cell, strained from its own composition's stress-free wurtzite phase. A barrier is its top over the starting state, so it leaves out the larger climb from any lower structure on the way. On a free path the rows of atoms needn't reverse in step, so its barrier depends on the cell's size. The main method is r²SCAN+rVV10. The other methods have only the saddle that is highest in the main one. Barriers have no measured values. The nearest checks against measurements follow, for r²SCAN+rVV10. The steepest slope of a uniform reversal's energy against its polarisation, in stress-free cells, against alloy films' coercive fields: 4.0 times as large on 9 values (mark 50%). This missed our marks. In clamped AlScN it's 6 times. Films switch by nuclei and moving walls. That slope's relative changes, against those of coercive fields: the changes are 39% off; 12 of 14 go the right way. This met our marks."], "members": [{"member": "n = 0 (Al48N48)", "r²SCAN+rVV10": 91.8, "r²SCAN": 88.4, "PBEsol": 89.2, "LDA": 92.5, "HSE06": 89.1}, {"member": "n = 4 (Al40Zn4Ti4N48)", "r²SCAN+rVV10": 77.5, "r²SCAN": 74.3, "PBEsol": 74.7, "LDA": 77.9, "HSE06": 74.1}, {"member": "n = 8 (Al32Zn8Ti8N48)", "r²SCAN+rVV10": 77.1, "r²SCAN": 74.7, "PBEsol": 71.2, "LDA": 73.7, "HSE06": 74.4}], "agreement": {"margin": 2.0, "all methods": {"on_each_member's_sign": {"agree": 3, "disagree": 0}, "on_each_pair's_order": {"agree": 2, "disagree": 0, "too_close_to_tell": 1}}, "r²SCAN against r²SCAN+rVV10": {"on_each_member's_sign": {"agree": 3, "disagree": 0}, "on_each_pair's_order": {"agree": 2, "disagree": 0, "too_close_to_tell": 1}, "mean_difference": -3.0, "mean_absolute_difference_as_percent_of_the_mean_size": 3.7, "mean_absolute_difference_in_changes_between_members_as_percent_of_their_mean_size": 6.8}, "PBEsol against r²SCAN+rVV10": {"on_each_member's_sign": {"agree": 3, "disagree": 0}, "on_each_pair's_order": {"agree": 2, "disagree": 0, "too_close_to_tell": 1}, "mean_difference": -3.77, "mean_absolute_difference_as_percent_of_the_mean_size": 4.6, "mean_absolute_difference_in_changes_between_members_as_percent_of_their_mean_size": 22.4}, "LDA against r²SCAN+rVV10": {"on_each_member's_sign": {"agree": 3, "disagree": 0}, "on_each_pair's_order": {"agree": 2, "disagree": 0, "too_close_to_tell": 1}, "mean_difference": -0.767, "mean_absolute_difference_as_percent_of_the_mean_size": 1.8, "mean_absolute_difference_in_changes_between_members_as_percent_of_their_mean_size": 27.9}, "HSE06 against r²SCAN+rVV10": {"on_each_member's_sign": {"agree": 3, "disagree": 0}, "on_each_pair's_order": {"agree": 2, "disagree": 0, "too_close_to_tell": 1}, "mean_difference": -2.93, "mean_absolute_difference_as_percent_of_the_mean_size": 3.6, "mean_absolute_difference_in_changes_between_members_as_percent_of_their_mean_size": 4.8}}}, {"quantity": "the polarisation that reverses by the layered hexagonal structure, in μC/cm²", "methods_and_checks": ["DFT, from structures that the learned potential PET-MAD proposed. Each semilocal functional has its own relaxations, and any other method is a single point on those of r²SCAN+rVV10. A film is a bulk cell, strained from its own composition's stress-free wurtzite phase. The nearest checks against measurements follow, for r²SCAN+rVV10. The polarisation, against the remanent one of AlScN, AlBN, AlYN, AlGdN, GaScN and ZnMgO films: 7% off on 15 values (mark 10%); the changes are 37% off; 6 of 6 go the right way. This met our marks."], "members": [{"member": "n = 0 (Al48N48)", "r²SCAN+rVV10": 130.3, "r²SCAN": 130.0, "PBEsol": 128.9, "LDA": 131.0}, {"member": "n = 4 (Al40Zn4Ti4N48)", "r²SCAN+rVV10": 125.5, "r²SCAN": 125.5, "PBEsol": 124.2, "LDA": 125.9}, {"member": "n = 8 (Al32Zn8Ti8N48)", "r²SCAN+rVV10": 123.7, "r²SCAN": 123.8, "PBEsol": 122.7, "LDA": 124.2}], "agreement": {"margin": 0.3, "all methods": {"on_each_member's_sign": {"agree": 3, "disagree": 0}, "on_each_pair's_order": {"agree": 3, "disagree": 0}}, "r²SCAN against r²SCAN+rVV10": {"on_each_member's_sign": {"agree": 3, "disagree": 0}, "on_each_pair's_order": {"agree": 3, "disagree": 0}, "mean_difference": -0.0667, "mean_absolute_difference_as_percent_of_the_mean_size": 0.1, "mean_absolute_difference_in_changes_between_members_as_percent_of_their_mean_size": 6.1}, "PBEsol against r²SCAN+rVV10": {"on_each_member's_sign": {"agree": 3, "disagree": 0}, "on_each_pair's_order": {"agree": 3, "disagree": 0}, "mean_difference": -1.23, "mean_absolute_difference_as_percent_of_the_mean_size": 1.0, "mean_absolute_difference_in_changes_between_members_as_percent_of_their_mean_size": 6.1}, "LDA against r²SCAN+rVV10": {"on_each_member's_sign": {"agree": 3, "disagree": 0}, "on_each_pair's_order": {"agree": 3, "disagree": 0}, "mean_difference": 0.533, "mean_absolute_difference_as_percent_of_the_mean_size": 0.4, "mean_absolute_difference_in_changes_between_members_as_percent_of_their_mean_size": 4.5}}}]}